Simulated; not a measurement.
{"formula": "Ca2ZnAl2", "space_group": "C2/m", "property": "optical response and colour of a metal", "method": {"name": "r²SCAN", "program": "dft", "known_error": "In our tests on 21 metals, its reflectance near 633 nm missed the measured one by 4 percentage points in the median, but by 19 to 28 in copper, TiN and AuAl₂, and in an earlier test by 38 in VN."}, "notes": ["The spectrum is that of independent particles, without local fields or spin–orbit coupling. The free electrons' damping isn't calculated, but taken as 0.1 eV. The transitions between bands are smeared by 0.1 eV, and their lifetimes, which would smooth peaks and dips, are left out.", "A reflectance is a flat surface's at normal incidence, and the colour is that of its mirror reflection in daylight. They and ε are means over polarisations. The film is free-standing and has that mean ε, and the sunlight is AM1.5G. The sphere is far smaller than the wavelength, and a value for a range is a mean over photon energy.", "The lowest plasmon is taken as the first energy at which ε₁ rises through zero with an ε₂ under 2, or under 5 if that zero is sharp. The strongest peak of energy loss can lie far higher. Over 8 eV ε₁ often grazes zero, so the plasmon can be many eV wide, and another zero could have counted. Its energy hasn't been tested against measurement."], "values": {"unscreened_plasma_energy_of_free_electrons_eV": 3.67, "least_unscreened_plasma_energy_over_polarisations_eV": 2.93, "polarisation_of_plasmon_and_onset": "in the direction in which the crystal conducts best", "lowest_plasmon_eV": 11.97, "interband_onset_eV": null, "reflectance_percent": {"450 nm": 54, "550 nm": 59, "633 nm": 61, "650 nm": 61}, "permittivity_at_633_nm": {"ε1": -6.8, "ε2": 18}, "interband_ε2": {"0.5 eV": 53, "0.75 eV": 34, "1 eV": 27, "1.25 eV": 28, "1.5 eV": 26, "2 eV": 17, "3 eV": 9.5, "5 eV": 4.5}, "plasmonic_quality_−ε1/ε2_at_633_nm": 0.39, "colour_CIELAB": {"L*": 81, "a*": 1, "b*": 5, "C*": 5}, "sunlight_absorbed_by_an_opaque_piece_percent": 38, "daylight_through_a_10_nm_film_percent": 29, "width_of_hyperbolic_range_eV": 0.0, "absorption_of_a_small_sphere_in_water_um2_per_um3": {"400 to 700 nm": 21, "700 to 1350 nm": 5.6}, "mean_interband_ε2_from_800_to_2500_nm": 31}, "structure": {"cell": {"a": 10.937, "b": 4.529, "c": 11.02, "beta": 117.88}, "sites": [["Ca", "4i", 0.0128, 0, 0.3341], ["Ca", "4i", 0.1931, 0, 0.1079], ["Zn", "4i", 0.2748, 0, 0.6515], ["Al", "4i", 0.3554, 0, 0.4412], ["Al", "4i", 0.4929, 0, 0.1176]], "relaxed_in": "r²SCAN", "starting_structure": "a calculated one from the Alexandria database"}, "ground_state": {"method": "r²SCAN", "program": "dft", "energy_above_hull_meV_per_atom": 45, "magnetic_order": "none"}, "notes_on_the_results": {"notes": ["The free electrons' plasma energy is 3.67 eV (4.3 along b, 3.7 at 50° from c and 2.9 at 22° from a). The plasmon is given for light polarised in the direction in which the crystal conducts best. With the transitions between bands, the lowest plasmon lies at 11.97 eV, where that polarisation's ε₁ rises through zero and ε₂, with the free electrons' part, is 0.20.", "For light polarised in the direction in which the crystal conducts best, the ε₂ of the transitions between bands is already over 1 at 0.3 eV, the lowest energy that is looked at, so no onset is given. A clear window, in which it stays under 1 just above the plasmon, is looked for only where the plasmon lies under 5 eV.", "At 633 nm, depending on the polarisation, the reflectance runs from 56 to 65%, a contrast of 10 points by the unrounded values.", "The absorption of a small sphere of it in water has no strong, clear peak between 0.5 and 5 eV, but rises to 108 μm² per μm³ by 5 eV. The sphere's plasmon needs ε₁ near −3.5 and a small ε₂.", "From 0.49 eV to 1.37 eV, ε₁ is negative for one polarisation and positive for another. But to count as hyperbolic it has to be larger in size than ε₂ in both, and no such range is 0.05 eV wide. Within that stretch it comes nearest at 0.68 eV, where ε is −45 + 32i along b and 13 + 41i at 16° from a."]}, "run_times": {"this_property": ["r²SCAN single point with independent-particle optics (10 atoms, 288 k-points, 144-point k-mesh for the optics, 128 bands, k·p interpolation between the k-points): 34 s on 16 vCPUs (AMD EPYC)."]}}